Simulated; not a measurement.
{"formula": "Fr3MnBr5", "space_group": "I4/mcm", "property": "effective masses", "method": {"name": "r²SCAN+U+rVV10 without spin–orbit coupling or phonons, as the bare bands' conductivity masses, averaged over each edge's carriers at 300 K", "program": "The DFT code and BoltzTraP2 26.3.1"}, "notes": ["A carrier's mass is the harmonic mean over directions.", "The distance to the next band is the least at one k-point, among the states within 0.1 eV of the edge.", "A density-of-states mass is that of one band with both spins which would hold as many carriers.", "Spin–orbit coupling on its heavy atoms can change the masses markedly.", "Spin–orbit coupling splits a degenerate valence top, and can make the holes' density-of-states mass lighter.", "The moments are held in their order, which a real crystal may have lost at 300 K. Another order, even of nearly the same energy, can halve or double a heavy mass.", "These masses can depend strongly on the U, and with the same U two codes differed by a quarter in one of our tests. Real carriers in such a crystal may hop as small polarons, which are left out.", "The remaining notes are on the crystal's structure and ground state.", "Nearly all the compounds of Fr from which the hull is built are copies of like elements' compounds, so a missing competing phase is likelier than usual.", "In our tests on five chlorides and bromides, the gap in r²SCAN with a U was up to 1.5 eV too narrow.", "With spin–orbit coupling a gap in r²SCAN+U+rVV10 is usually too narrow, so it needn't be nearer the real one than the gap without.", "r²SCAN+U+rVV10 can choose the wrong magnetic order, or give one to a crystal that really has none."], "caution": "Some of these results are doubtful; see the notes after them.", "values": {"electron_mass_mₑ": 0.33, "electron_masses_by_direction_mₑ": {"in the ab plane": 0.33, "along c": 0.31}, "electron_density_of_states_mass_mₑ": 0.2, "effective_density_of_conduction_states_at_300_K_per_cm3": 2.3e+18, "conduction_bottom_at": "Γ", "distance_to_the_next_conduction_band_of_its_spin_eV": 1.65, "distance_to_the_conduction_bottom_of_the_other_spin_eV": 0.29, "hole_mass_mₑ": 3.4, "hole_masses_by_direction_mₑ": {"in the ab plane": 2.6, "along c": 10}, "hole_density_of_states_mass_mₑ": 4.3, "effective_density_of_valence_states_at_300_K_per_cm3": 2.3e+20, "valence_top_at": "Γ", "distance_to_the_next_valence_band_of_its_spin_eV": 0.0, "distance_to_the_valence_top_of_the_other_spin_eV": 0.06}, "structure": {"cell": {"a": 9.636, "c": 15.607}, "sites": [["Fr", "4a", 0, 0, 0.25], ["Fr", "8h", 0.1563, 0.6563, 0], ["Mn", "4b", 0, 0.5, 0.25], ["Br", "4c", 0, 0, 0], ["Br", "16l", 0.1483, 0.6483, 0.3442]], "relaxed_in": "r²SCAN+U+rVV10 (U = 1.7 eV on Mn)", "starting_structure": "a guess, made by putting other elements into another crystal's structure, with its cell estimated from like compounds, by learned potentials and a fit to DFT's volumes"}, "ground_state": {"method": "r²SCAN+U+rVV10", "program": "dft", "energy_above_hull_meV_per_atom": 16, "magnetic_order": "ferromagnetic", "kind_of_order_is_decided_in_this_method": false}, "notes_on_the_results": {"notes": ["Two bands of one spin meet at the valence top, to within 5 meV.", "The remaining notes are on the crystal's structure and ground state.", "The magnetic order is undecided, since the lowest states are too close to rank with confidence.", "The gap depends on the order: in r²SCAN+U+rVV10 and on the same k-points, another state, with opposed spins and no net moment, has a gap that is 0.16 eV wider."], "on_the_method": {"known_error": "We have no test on magnets or on bands as narrow as its holes', whose masses depend strongly on the functional and the U, and whose real carriers often hop as small polarons."}}, "run_times": {"this_property": ["r²SCAN+U+rVV10 single point with band energies, 6 runs (18 atoms, 75 k-points, spin-polarised): from 67 s (bands at 12 k-points) to 7.3 min (bands at 320 k-points) on 16 vCPUs (Intel Xeon), summing to 24 min.", "BoltzTraP2, band interpolation and Boltzmann transport (18 atoms, 21 bands, 362 irreducible k-points): 10 s on 4 vCPUs (AMD EPYC).", "Together these used 6.3 vCPU-hours."]}}